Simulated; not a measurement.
{"formula": "Ba2SrS3", "space_group": "P-3m1", "property": "electronic permittivity and Born charges", "method": {"name": "HSE06 perturbation theory, with the ions held, on the structure from r²SCAN+rVV10", "program": "dft", "known_error": "In our tests of HSE06 on 19 crystals without moments, the electronic permittivity was typically 2% from the measured one, and at worst 35% too low."}, "notes": ["The indices and the reflectance, at normal incidence, hold well below the gap and above the vibrations, and the polarisability is by Clausius and Mossotti's relation. A single permittivity is a mean over directions, and the single index and the reflectance follow from the mean electronic permittivity. The principal indices are listed lowest first, and the birefringence is their spread.", "Tensors have x along a and y in the plane of a and b, and a Born tensor is that of the atom at its site's listed position, with a row for each direction of the field. An element's sites are numbered in the structure's order.", "The structure's stability wasn't tested in HSE06.", "The remaining notes are on the crystal's structure and ground state.", "The gap in r²SCAN+rVV10 is typically 20 to 30% too narrow, by our tests."], "caution": "Some of these results are doubtful; see the notes after them.", "structure": {"cell": {"a": 4.427, "c": 10.878}, "sites": [["Ba", "2d", "1/3", "2/3", 0.3271], ["Sr", "1a", 0, 0, 0], ["S", "1b", 0, 0, 0.5], ["S", "2d", "1/3", "2/3", 0.8457]], "relaxed_in": "r²SCAN+rVV10", "starting_structure": "a calculated one from the Open Quantum Materials Database"}, "values": {"electronic_permittivity": 4.28, "refractive_index": 2.07, "principal_refractive_indices": [2.068, 2.068, 2.072], "birefringence": 0.004, "reflectance_below_the_gap": 0.121, "electronic_polarisability_Å3_per_formula_unit": 23.0, "electronic_permittivity_tensor": [[4.28, 0, 0], [0, 4.28, 0], [0, 0, 4.29]], "born_charges_e": [{"site": "Ba", "mean": 2.55, "tensor": [[2.53, 0, 0], [0, 2.53, 0], [0, 0, 2.59]]}, {"site": "Sr", "mean": 2.39, "tensor": [[2.41, 0, 0], [0, 2.41, 0], [0, 0, 2.36]]}, {"site": "S1", "mean": -2.54, "tensor": [[-2.53, 0, 0], [0, -2.53, 0], [0, 0, -2.58]]}, {"site": "S2", "mean": -2.48, "tensor": [[-2.48, 0, 0], [0, -2.48, 0], [0, 0, -2.47]]}]}, "ground_state": {"method": "r²SCAN+rVV10", "program": "dft", "energy_above_hull_meV_per_atom": 12, "magnetic_order": "none"}, "notes_on_the_results": {"notes": ["Those differ slightly, which adds to the error of any difference between the runs, and can by itself fail a check.", "The field's k-mesh was a little too coarse. So HSE06's response is corrected by two thirds of the change that r²SCAN shows from that mesh to a converged one, since HSE06's electronic permittivity changed by about that share in our tests. Uncorrected, the mean electronic permittivity is 4.24."]}, "run_times": {"this_property": ["HSE06 single point (6 atoms, 36 k-points): 6 s on 16 vCPUs (Intel Xeon).", "HSE06 DFPT permittivity and Born charges with their ground state (6 atoms, 36 k-points): 2.9 min on 16 vCPUs (Intel Xeon).", "r²SCAN DFPT permittivity and Born charges with their ground state (6 atoms, 36 k-points): 23 s on 4 vCPUs (Intel Xeon).", "r²SCAN DFPT permittivity and Born charges with their ground state (6 atoms, 72 k-points, further k-points of its own for the field's response): 23 s on 4 vCPUs (AMD EPYC).", "Together these used 52 vCPU-minutes."]}}